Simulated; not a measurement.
{"material": "amorphous La₀.₇Ti₀.₃O₁N₀.₄₃ on GaN", "family": "amorphous insulators on GaN and silicon carbide", "design": {"channel": "GaN", "host": "La", "guest": "Ti", "share": 0.3, "nitrogen": 0.3}, "what": "one cell of amorphous La₀.₇Ti₀.₃O₁N₀.₄₃", "formula": "La28Ti12N18O39", "method": "Quenched from the melt with the learned potential PET-MAD, which also gave the vibrations, and relaxed with its cell in r²SCAN (our DFT code). The gap with vibrations is from one snapshot, so its difference from the gap at rest is noisy. A gap is at Γ. It passes over one filled level for every 20 anions, and up to as many empty ones that are spread over fewer than ten atoms. The optical permittivity is from r²SCAN in VASP.", "check_against_measurements": {"summary": "Barriers for holes were compared with 18 photoemission values from three groups, mostly of simple oxides on GaN. A change of insulator within one group's values was 0.63 eV off, against 1.03 eV for predicting no change, but among the metal oxides alone it was hardly better than predicting no change. Barriers for electrons failed the same check (1.6 eV off, no better than no change), and oxynitrides, the interface's own dipole and the other properties are unchecked.", "properties": {"barrier for holes": {"bar": "missed, with an error in a change of 0.63 eV, where 0.5 was allowed and predicting no change gives 1.03", "least_change_taken_as_resolved": "0.65 eV"}}, "failed": {"barrier for electrons": "an error in a change of 1.63 eV, against a bar of 0.50 and 1.60 for predicting no change"}}, "known_limit": "Against 12 measured cases on GaN and SiC, ten of this method's conduction edges were within about 0.8 eV, as often high as low. MgO's was about 3 eV too low, and that of an oxide of Al and Ti 1.5 eV too high. So a change in the barrier for electrons between insulators was no better than predicting none.", "caveats": ["By our own rule, a cell is partly crystallised if its cations' strongest Bragg peak is over half a perfect crystal's. Glassy ones have 0.15 to 0.4 of it, and some lie between.", "The hybrid's gaps of these glasses can miss those of real films by about 2 eV either way. Silica's is 9.9 eV against a measured 8.9 (Afanas'ev and Stesmans, 2000), and MgO's barriers on GaN are 2.3 eV for holes and 0.1 for electrons, against a measured 1.2 and 2.8 (Supardan and colleagues, 2019)."], "quench_ps": 13.8, "partly_crystallised": false, "density_g_cm3": 5.389, "optical_permittivity_zz": 4.916, "gap_ev": {"r2scan": 2.642, "hse06": 3.44, "dielectric_dependent_pbe0": 3.835, "dielectric_dependent_pbe0_with_vibrations": 3.245}, "cations": {"La": {"anions_around": 6.179, "median_bond_angstrom": 2.488}, "Ti": {"anions_around": 4.25, "median_bond_angstrom": 1.87}}, "largest_force_left_ev_angstrom": 0.023, "structure_from_learned_potential": {"lattice_angstrom": [[11.765, 0.0, 0.0], [0.0, 11.765, 0.0], [0.0, 0.0, 11.765]], "sites_fractional": [["N", 0.7377, 0.6655, 0.3192], ["La", 0.9343, 0.6866, 0.6646], ["O", 0.8288, 0.8801, 0.9034], ["Ti", 0.7345, 0.1663, 0.4274], ["La", 0.9727, 0.6641, 0.1815], ["O", 0.6034, 0.727, 0.9768], ["O", 0.3203, 0.0931, 0.7394], ["Ti", 0.7489, 0.7495, 0.9112], ["O", 0.767, 0.4341, 0.1001], ["N", 0.7457, 0.6841, 0.7684], ["O", 0.3006, 0.6239, 0.0403], ["O", 0.0831, 0.118, 0.8562], ["N", 0.2638, 0.4595, 0.554], ["O", 0.9567, 0.864, 0.2753], ["La", 0.6451, 0.3271, 0.9824], ["La", 0.7695, 0.8775, 0.3606], ["O", 0.6266, 0.9389, 0.2276], ["O", 0.5817, 0.8042, 0.4366], ["La", 0.1317, 0.8368, 0.3977], ["Ti", 0.3517, 0.3485, 0.4727], ["N", 0.1896, 0.0574, 0.0986], ["O", 0.6087, 0.0698, 0.464], ["La", 0.6595, 0.6061, 0.1314], ["La", 0.3782, 0.4912, 0.208], ["La", 0.8647, 0.3244, 0.2304], ["O", 0.4827, 0.7043, 0.7489], ["N", 0.6007, 0.4583, 0.8057], ["Ti", 0.3275, 0.996, 0.1358], ["O", 0.5852, 0.2179, 0.8038], ["O", 0.0928, 0.9748, 0.543], ["O", 0.2609, 0.3465, 0.0948], ["O", 0.0438, 0.526, 0.0486], ["La", 0.259, 0.2097, 0.2606], ["La", 0.4935, 0.099, 0.6474], ["O", 0.3579, 0.8418, 0.1185], ["Ti", 0.9739, 0.2114, 0.9461], ["La", 0.0501, 0.9372, 0.9246], ["O", 0.0687, 0.1796, 0.3209], ["N", 0.4793, 0.4021, 0.3711], ["La", 0.8974, 0.4866, 0.9079], ["Ti", 0.5872, 0.4004, 0.4805], ["O", 0.1012, 0.7732, 0.063], ["N", 0.7557, 0.1403, 0.2685], ["O", 0.2636, 0.953, 0.305], ["N", 0.8177, 0.4922, 0.6569], ["La", 0.9112, 0.9755, 0.6357], ["Ti", 0.2396, 0.7358, 0.1313], ["O", 0.5231, 0.4733, 0.0621], ["N", 0.2989, 0.2005, 0.4617], ["N", 0.5835, 0.9587, 0.7814], ["La", 0.7224, 0.0541, 0.893], ["La", 0.1614, 0.6802, 0.8805], ["Ti", 0.114, 0.3827, 0.0551], ["O", 0.2511, 0.3952, 0.3292], ["N", 0.4926, 0.3263, 0.5911], ["Ti", 0.506, 0.3407, 0.7499], ["O", 0.8384, 0.1018, 0.7512], ["La", 0.4495, 0.9501, 0.382], ["La", 0.0028, 0.0544, 0.1941], ["O", 0.0926, 0.342, 0.9067], ["La", 0.1343, 0.5302, 0.4121], ["O", 0.4248, 0.9243, 0.5766], ["La", 0.0995, 0.172, 0.5106], ["La", 0.8292, 0.5296, 0.4508], ["O", 0.9903, 0.6549, 0.4782], ["La", 0.6112, 0.8208, 0.6472], ["La", 0.2768, 0.1659, 0.9124], ["Ti", 0.6811, 0.5508, 0.6947], ["La", 0.2428, 0.9157, 0.6735], ["La", 0.1773, 0.4074, 0.7275], ["La", 0.3731, 0.6242, 0.6004], ["N", 0.2536, 0.8538, 0.8591], ["N", 0.7355, 0.3345, 0.4404], ["N", 0.0121, 0.2724, 0.1003], ["O", 0.5066, 0.6351, 0.2655], ["La", 0.4484, 0.5692, 0.8968], ["O", 0.0359, 0.5584, 0.7805], ["N", 0.864, 0.1261, 0.506], ["La", 0.8406, 0.2804, 0.6631], ["N", 0.6148, 0.567, 0.5308], ["N", 0.1844, 0.6697, 0.2627], ["O", 0.8021, 0.8349, 0.5553], ["O", 0.8308, 0.6604, 0.0162], ["La", 0.4483, 0.8705, 0.9132], ["O", 0.4443, 0.0926, 0.2277], ["O", 0.0286, 0.3177, 0.6228], ["O", 0.2869, 0.5732, 0.7757], ["O", 0.4016, 0.0409, 0.0013], ["Ti", 0.5971, 0.6584, 0.3898], ["O", 0.2356, 0.7431, 0.5385], ["O", 0.9602, 0.4858, 0.301], ["Ti", 0.6156, 0.0878, 0.2005], ["O", 0.9208, 0.0734, 0.0123], ["O", 0.0349, 0.8333, 0.753], ["N", 0.8468, 0.2918, 0.8953], ["O", 0.6327, 0.1433, 0.0584], ["O", 0.3703, 0.3502, 0.8281]]}, "structure_after_r2scan": {"lattice_angstrom": [[11.578, 0.131, 0.078], [0.131, 12.077, 0.51], [0.078, 0.51, 11.792]], "sites_fractional": [["N", 0.7382, 0.6683, 0.312], ["La", 0.9351, 0.6924, 0.6593], ["O", 0.8276, 0.8925, 0.8793], ["Ti", 0.7483, 0.1632, 0.4403], ["La", 0.9667, 0.66, 0.1792], ["O", 0.5968, 0.7443, 0.9692], ["O", 0.3297, 0.042, 0.795], ["Ti", 0.7468, 0.7623, 0.903], ["O", 0.7621, 0.4471, 0.0864], ["N", 0.7514, 0.6787, 0.7806], ["O", 0.296, 0.6085, 0.0461], ["O", 0.067, 0.1224, 0.8543], ["N", 0.2746, 0.4595, 0.5459], ["O", 0.9557, 0.8658, 0.2751], ["La", 0.6384, 0.3419, 0.9748], ["La", 0.7743, 0.8651, 0.3615], ["O", 0.6344, 0.9553, 0.2407], ["O", 0.5742, 0.797, 0.4382], ["La", 0.1241, 0.8263, 0.401], ["Ti", 0.3568, 0.3409, 0.4733], ["N", 0.1414, 0.0132, 0.084], ["O", 0.6356, 0.0581, 0.4981], ["La", 0.6525, 0.6114, 0.1255], ["La", 0.3786, 0.4822, 0.2034], ["La", 0.8545, 0.3393, 0.2281], ["O", 0.532, 0.6709, 0.6953], ["N", 0.5825, 0.4591, 0.7944], ["Ti", 0.2795, 0.971, 0.1453], ["O", 0.5734, 0.2242, 0.8111], ["O", 0.0887, 0.9662, 0.544], ["O", 0.2547, 0.3302, 0.1], ["O", 0.0394, 0.5141, 0.045], ["La", 0.2938, 0.2005, 0.2673], ["La", 0.4794, 0.1064, 0.6576], ["O", 0.3372, 0.8325, 0.1155], ["Ti", 0.9614, 0.2163, 0.945], ["La", 0.0217, 0.9408, 0.9376], ["O", 0.0997, 0.1678, 0.3164], ["N", 0.4821, 0.3859, 0.3633], ["La", 0.8859, 0.5006, 0.9041], ["Ti", 0.5891, 0.3938, 0.4746], ["O", 0.0969, 0.7581, 0.0462], ["N", 0.7762, 0.1474, 0.2799], ["O", 0.2781, 0.9768, 0.3031], ["N", 0.8149, 0.5088, 0.6567], ["La", 0.906, 0.9818, 0.6477], ["Ti", 0.2319, 0.7185, 0.1252], ["O", 0.5211, 0.4874, 0.0528], ["N", 0.3141, 0.191, 0.4821], ["N", 0.5861, 0.9661, 0.7855], ["La", 0.7143, 0.0701, 0.8912], ["La", 0.1651, 0.67, 0.8742], ["Ti", 0.107, 0.3719, 0.0535], ["O", 0.2518, 0.3797, 0.3346], ["N", 0.4971, 0.3204, 0.5908], ["Ti", 0.4907, 0.3423, 0.7454], ["O", 0.8346, 0.1177, 0.7483], ["La", 0.4686, 0.9716, 0.3905], ["La", 0.984, 0.0702, 0.2044], ["O", 0.0987, 0.3316, 0.908], ["La", 0.1251, 0.5029, 0.4142], ["O", 0.4294, 0.9378, 0.5815], ["La", 0.1017, 0.1681, 0.5036], ["La", 0.8299, 0.5285, 0.455], ["O", 0.9932, 0.6572, 0.4745], ["La", 0.6123, 0.8435, 0.6453], ["La", 0.254, 0.1646, 0.9224], ["Ti", 0.6648, 0.5597, 0.6899], ["La", 0.2481, 0.9003, 0.679], ["La", 0.1737, 0.4122, 0.7201], ["La", 0.3758, 0.6196, 0.5868], ["N", 0.3294, 0.7859, 0.8353], ["N", 0.7402, 0.3283, 0.4492], ["N", 0.9948, 0.2681, 0.0985], ["O", 0.5006, 0.6283, 0.2646], ["La", 0.4543, 0.6111, 0.8837], ["O", 0.0389, 0.56, 0.7781], ["N", 0.8848, 0.136, 0.5142], ["La", 0.8499, 0.2944, 0.6575], ["N", 0.6147, 0.5513, 0.5126], ["N", 0.1728, 0.6636, 0.2639], ["O", 0.8109, 0.842, 0.5606], ["O", 0.8282, 0.6752, 0.016], ["La", 0.4424, 0.9073, 0.923], ["O", 0.5011, 0.1389, 0.275], ["O", 0.0343, 0.345, 0.5808], ["O", 0.3002, 0.5561, 0.768], ["O", 0.3733, 0.0643, 0.0603], ["Ti", 0.593, 0.6594, 0.383], ["O", 0.2403, 0.7557, 0.5432], ["O", 0.9528, 0.4861, 0.2968], ["Ti", 0.6375, 0.1052, 0.2079], ["O", 0.8982, 0.0805, 0.0133], ["O", 0.0584, 0.8254, 0.7723], ["N", 0.8428, 0.3068, 0.8849], ["O", 0.6414, 0.1623, 0.0594], ["O", 0.3421, 0.3077, 0.7976]]}, "run_times": ["r²SCAN and HSE06 on the channel's crystal in our DFT code (4 atoms): 11 s on 16 vCPUs (Intel Xeon).", "melt, quench and vibrations of the glass with PET-MAD, 6 runs (97 atoms): 1,618 to 2,582 s each on 4 vCPUs (AMD EPYC).", "r²SCAN relaxation of the glass in our DFT code, 6 runs (97 atoms): 433 to 887 s each on 16 vCPUs (AMD EPYC, Intel Xeon).", "levels of the glass in our DFT code, once with HSE06 and twice with dielectric-dependent PBE0, 6 runs (97 atoms): 292 to 486 s each on 16 vCPUs (AMD EPYC, Intel Xeon).", "melt and quench of the insulator on the channel with PET-MAD, 10 runs (273 atoms): 710 to 1,673 s each on 16 vCPUs (AMD EPYC, Intel Xeon).", "r²SCAN relaxation of the stack in our DFT code, 10 runs (363 atoms): 516 to 1,423 s each on 16 vCPUs (AMD EPYC, Intel Xeon)."]}